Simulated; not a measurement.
{"formula": "C11H10CrO3", "space_group": "P2_1/m", "property": "orbital make-up of the electronic states", "method": {"name": "r²SCAN+rVV10, with Löwdin's projections of the states", "program": "our DFT code", "known_error": "In our tests on 61 crystals, our DFT code and VASP agreed within 0.05 eV on a centre and 1 point on a share nine times in ten, but another choice of orbitals often changes a share by 10 to 60% of itself, and typically moves a centre by 0.1 eV, or by 0.3 for an early metal's d and 0.7 for a metal's p."}, "notes": ["Our DFT code projects the states on free atoms' orbitals, made orthogonal by Löwdin's method, and our own script averages over energy, so counts and shares are approximate.", "A shell's centre is the mean energy of the middle 80% of its filled states, over all its element's atoms, and its marks are the means around their 10% and 90% points. Its count includes its share of the bonds, so a formally empty shell has one too.", "What a shell has below the lowest energy that is counted, as in the 2s bands of N, O and F, is left out, so its count can be short.", "Energies are from the valence-band top, and states are counted down to −12 eV. A shell may have gaps between its marks, so its centre is a mean and needn't be a level. Weight in a distant band can pull a mark far out, and the centre too.", "The shares of the highest filled and the lowest empty state are means over any states that are degenerate with them. Those within 0.3 eV can differ, since a flatter band nearby can outweigh that state.", "The rest of the states lies in shells that aren't named, such as most elements' outer s, or in no orbital, as between the atoms. Most metals' empty p shells aren't projected on, so their neighbours' counts and shares take in part of that weight.", "The remaining notes are on the crystal's structure and ground state.", "In a crystal of molecules, the gap in r²SCAN+rVV10 was typically 35 to 45% narrower than by G₀W₀ in our tests."], "values": {"filled_shells": {"Cr 3d": {"electrons_per_atom": 5.2, "centre_eV": -1.36, "lower_mark_eV": -5.8, "upper_mark_eV": -0.1}, "H 1s": {"electrons_per_atom": 0.7, "centre_eV": -5.77, "lower_mark_eV": -9.6, "upper_mark_eV": -3.6}, "C 2p": {"electrons_per_atom": 2.7, "centre_eV": -5.42, "lower_mark_eV": -8.8, "upper_mark_eV": -2.5}, "O 2p": {"electrons_per_atom": 4.5, "centre_eV": -6.0, "lower_mark_eV": -8.8, "upper_mark_eV": -2.7}}, "shares_within_0.3_eV_of_the_valence_band_top_percent": {"Cr 3d": 58, "C 2p": 20, "O 2p": 19, "H 1s": 1, "the rest": 2}, "shares_within_0.3_eV_of_the_conduction_band_bottom_percent": {"C 2p": 82, "O 2p": 6, "H 1s": 3, "Cr 3d": 2, "the rest": 6}, "shares_of_the_highest_filled_state_percent": {"Cr 3d": 58, "C 2p": 22, "O 2p": 18, "the rest": 2}, "shares_of_the_lowest_empty_state_percent": {"C 2p": 81, "H 1s": 7, "O 2p": 6, "Cr 3d": 1, "the rest": 6}}, "structure": {"cell": {"a": 5.987, "b": 12.595, "c": 6.636, "beta": 98.72}, "sites": [["Cr", "2e", 0.0681, 0.25, 0.0038], ["H", "2e", 0.3884, 0.25, 0.4048], ["H", "2e", 0.5884, 0.25, 0.0751], ["H", "4f", 0.1621, 0.5122, 0.2258], ["H", "4f", 0.2147, 0.5789, 0.8447], ["H", "4f", 0.2004, 0.0217, 0.4873], ["H", "4f", 0.4055, 0.0588, 0.3369], ["C", "2e", 0.2122, 0.25, 0.3366], ["C", "2e", 0.7613, 0.25, 0.1512], ["C", "2e", 0.8719, 0.25, 0.7654], ["C", "4f", 0.1015, 0.1519, 0.289], ["C", "4f", 0.1274, 0.6528, 0.8028], ["C", "4f", 0.2244, 0.0494, 0.336], ["C", "4f", 0.2425, 0.1518, 0.9032], ["O", "2e", 0.7415, 0.25, 0.6174], ["O", "4f", 0.3624, 0.0912, 0.8412]], "relaxed_in": "r²SCAN+rVV10", "starting_structure": "a measured one from the Crystallography Open Database"}, "ground_state": {"method": "r²SCAN+rVV10", "program": "our DFT code", "energy_above_hull_meV_per_atom": 266, "magnetic_order": "none"}, "notes_on_the_results": {"notes": ["The remaining notes are on the crystal's structure and ground state.", "Its volume ends 5% smaller than in the measured structure from which it began. The calculation leaves out thermal and zero-point expansion."]}, "run_times": {"this_property": ["Our DFT code, r²SCAN+rVV10 single point with density of states (50 atoms, 60 k-points, 450-point k-mesh for the density of states): 62 s on 16 vCPUs (AMD EPYC)."]}}